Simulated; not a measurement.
{"formula": "PtS", "space_group": "P4_2/m", "property": "pair of antisites", "of": {"defect": "Pt and S on each other's sites", "charge": 0}, "method": {"name": "r²SCAN supercell, relaxed in a fixed cell", "program": "dft", "known_error": "It wasn't checked against measurement; in our tests larger cells changed it by up to 0.52 eV, and may change it by more where the two atoms aren't neighbours or leave their sites."}, "notes": ["Two nearby atoms of unlike elements, from among Pt and S, were exchanged in a supercell of 64 atoms that repeats every 11.3 Å, and all atoms were relaxed in the fixed cell.", "Only the neutral defect was calculated, though in a crystal with a gap a charged one may cost less.", "An element's sites are numbered in the order in which the structure lists them.", "The values leave out spin–orbit coupling.", "The remaining notes are on the crystal's structure and ground state.", "A real form can lie above another if it is made at high pressure or temperature. DFT can also misrank two forms, as r²SCAN puts rutile above anatase, and hcp Co above bcc."], "caution": "The crystal's structure or ground state is in some doubt; see the notes after the results.", "structure": {"cell": {"a": 6.45, "c": 6.616}, "sites": [["Pt", "2c", 0, 0.5, 0], ["Pt", "2e", 0, 0, 0.25], ["Pt", "4j", 0.4709, 0.2556, 0], ["S", "8k", 0.1937, 0.3072, 0.2269]], "relaxed_in": "r²SCAN", "starting_structure": "a calculated one from the Materials Project"}, "values": {"energy_to_exchange_two_nearby_atoms_eV": 3.76}, "ground_state": {"method": "r²SCAN", "program": "dft", "energy_above_hull_meV_per_atom": 36, "magnetic_order": "none"}, "notes_on_the_results": {"notes": ["The cheapest pair is Pt1–S (2.32 Å), whose exchange takes 3.76 eV.", "The mean distance to the atoms that were nearest to each site goes from 2.32 to 2.43 Å with S on Pt1's site (1 Pt and 3 S, which end at 2.25 to 2.67 Å) and from 2.34 to 2.44 Å with Pt on S's site (1 S and 3 Pt, which end at 2.25 to 2.52 Å).", "The crystal's gap in r²SCAN is 0.46 eV, and the swap leaves no level deep in it, and no free electrons or holes.", "A learned potential (PET-OMat) gave DFT its first guesses, and found no other low minimum by pushing the atoms around this pair, leaving aside any in which it goes back. Also relaxed: Pt3–S (2.34 Å), 0.04 eV higher; Pt2–S (2.35 Å), 0.09 eV higher; Pt3–S (2.36 Å), 0.16 eV higher. The relaxation kept any symmetry that the pair has, which may be all that stops its atoms from going back.", "The remaining notes are on the crystal's structure and ground state.", "The crystal lies 36 meV per atom above another structure of this formula, a measured one (COD 1011334) in space group P4_2/mmc.", "In r²SCAN, a gap as narrow as this crystal's is often half the real one, or less."]}, "run_times": {"this_property": ["The learned potential PET-OMat, relaxations of a supercell with an antisite pair (64 atoms, 4 defect positions): 31 s on 16 vCPUs (AMD EPYC).", "r²SCAN relaxation in a fixed cell, 5 runs (64 atoms, 2×2×2 k-mesh): from 37 s (4 steps) to 53 s (7 steps) on 16 vCPUs, summing to 3.9 min.", "r²SCAN single point, 12 runs (64 atoms): from 45 s (2×2×2 k-mesh, spin-polarised) to 95 s (32 k-points) on 16 vCPUs, summing to 13 min.", "r²SCAN single point (16 atoms, 32 k-points): 9 s on 4 vCPUs (AMD EPYC).", "Together these used 4.7 vCPU-hours.", "Its runs, timed or not, include those on the perfect crystal."]}}